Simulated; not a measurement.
{"material": "amorphous Hf₅₅Lu₄₀Si₅ oxynitride with 50% N", "nominal_atomic_percent": {"Hf": 22.54, "Lu": 16.39, "N": 29.51, "O": 29.51, "Si": 2.05}, "how_its_cells_were_made": "The learned potential PET-MAD-S 1.6 cooled 6 melts of about 100 atoms (starting temperature 4500 K) at 98 to 300 K/ps, with its pressure corrected to DFT's, to 45% of their starting temperature, and then to 300 K in a few ps. VASP, in r²SCAN+rVV10 without spin, then relaxed each glass's atoms and volume at 0 K. Springs kept the hot anions from pairing. So fast a quench leaves more disorder than a real glass has, and the composition may really crystallise or unmix.", "cell": "Number 2 of 6. One cell's values scatter about the glass's.", "atoms_in_the_cell": {"Hf": 22, "Lu": 17, "N": 29, "O": 30, "Si": 2}, "structure": {"method": "A learned potential's quench, last relaxed in r²SCAN+rVV10 by our DFT code.", "cubic_cell_side_angstrom": 11.054, "positions_angstrom": {"Hf": [[8.49, 6.28, 0.63], [4.04, 1.67, 7.3], [5.82, 4.03, 6.29], [6.17, 10.28, 7.53], [0.64, 1.02, 6.31], [0.74, 1.37, 9.32], [4.02, 4.35, 9.46], [3.9, 4.34, 3.73], [2.11, 3.9, 6.27], [9.03, 7.63, 8.73], [7.11, 4.25, 9.3], [0.51, 2.74, 3.23], [6.23, 6.52, 3.16], [8.31, 4.11, 3.73], [5.72, 4.04, 1.14], [10.22, 4.58, 9.05], [9.29, 7.77, 3.14], [5.88, 10.1, 1.47], [4.45, 9.74, 4.64], [3.48, 10.08, 10.52], [1.8, 3.62, 0.43], [2.82, 9.76, 7.51]], "Lu": [[10.48, 9.12, 6.41], [5.88, 1.26, 10.07], [1.68, 6.35, 8.54], [9.05, 2.55, 0.74], [8.45, 1.56, 6.96], [8.69, 10.49, 10.01], [7.0, 7.01, 6.18], [2.33, 7.36, 5.26], [3.63, 1.49, 2.01], [3.6, 6.74, 0.65], [10.52, 5.89, 5.7], [6.15, 7.57, 9.77], [0.58, 8.89, 10.03], [9.61, 0.19, 3.43], [1.26, 9.03, 2.57], [0.71, 5.69, 2.63], [6.49, 1.42, 3.82]], "N": [[2.18, 5.27, 4.73], [6.83, 10.99, 5.64], [8.72, 2.23, 2.93], [1.34, 10.17, 6.17], [1.08, 2.51, 5.13], [10.05, 9.37, 8.57], [10.38, 0.64, 10.94], [4.41, 10.81, 8.7], [2.42, 5.29, 10.45], [6.14, 8.46, 4.44], [4.82, 8.64, 0.25], [2.12, 1.99, 7.74], [4.86, 11.01, 3.14], [7.4, 0.45, 8.53], [5.39, 5.46, 10.39], [10.06, 6.61, 1.69], [4.07, 3.08, 5.7], [5.39, 2.95, 8.35], [5.72, 5.4, 4.8], [10.67, 6.58, 9.44], [6.95, 2.95, 10.94], [6.86, 8.44, 7.9], [4.61, 5.71, 2.26], [5.17, 2.87, 2.77], [0.6, 0.78, 2.58], [1.6, 9.98, 0.67], [2.31, 3.51, 2.48], [4.57, 0.3, 0.5], [7.41, 5.0, 2.06]], "O": [[11.01, 3.74, 1.44], [9.13, 7.06, 6.8], [3.92, 3.09, 0.06], [0.44, 3.31, 9.86], [1.67, 10.61, 9.15], [2.49, 8.26, 9.19], [10.2, 9.43, 2.51], [6.42, 5.44, 7.55], [7.56, 7.7, 2.01], [2.96, 8.79, 3.81], [8.13, 8.35, 10.54], [4.09, 11.0, 6.19], [7.52, 10.52, 3.11], [3.79, 8.36, 6.44], [9.06, 4.42, 10.7], [8.79, 9.1, 4.87], [7.83, 6.14, 9.57], [0.15, 7.36, 4.15], [0.39, 4.7, 7.31], [1.87, 7.19, 1.74], [1.81, 1.51, 0.21], [10.41, 1.4, 7.92], [10.3, 4.42, 4.04], [0.83, 7.39, 6.74], [7.23, 0.04, 0.4], [8.39, 6.25, 4.42], [3.18, 5.06, 7.71], [7.37, 3.01, 5.37], [9.86, 0.45, 5.57], [8.64, 3.62, 8.05]], "Si": [[7.3, 9.74, 4.58], [0.71, 0.39, 0.92]]}}, "density": {"method": "The volume that VASP's r²SCAN+rVV10 gave after the learned potential's quench.", "known_error": "It was 4% from the measured density (root mean square) in 45 oxide glasses and dense films.", "g_per_cm3": 9.64}, "thermal_conductivity": {"method": "Calculated by the harmonic theory of Allen and Feldman, in r²SCAN+rVV10 without spin, by our plane-wave PAW DFT code. That relaxed the cell's atoms again at its volume, to 0.003 eV/Å, and found its force constants by perturbation theory, at 500 eV and Γ. They were interpolated to 4×4×4 wavevectors, with the long-ranged forces of the Born charges. A mode's diffusivity sums its couplings to the others by the heat flux, and we gave that sum's delta function a Gaussian's standard deviation of 1.1 meV, which is four spacings of the lower half of the modes. The modes have Bose–Einstein statistics, and the structure is frozen at every temperature. Anharmonicity, the long free paths of sound waves, any electrons' heat and a film's interfaces are left out.", "known_error": "It usually reads low, and it failed its check on films. For about 55 bulk oxide glasses at room temperature, it gave a median 0.8 of the measured value, and 0.65 to 1.1 for eight in ten. About a quarter of those were measured as diffusivities, which we multiplied by our own heat capacities. For 19 oxide and nitride films the median was 0.8 too, but that range was 0.5 to 1.6, and it predicted the changes between one laboratory's films no better than assuming none. In–Zn and In–Ga–Zn oxides read 0.45 to 0.75, and no oxide of Hf or Zr could be checked. Other temperatures are nearly unchecked, and the cold values can be much lower still, as Si₃N₄'s was at 100 K.", "at_300_k_w_per_m_k": 0.72, "along_x_y_and_z_at_300_k_w_per_m_k": [0.706, 0.712, 0.741], "by_temperature_w_per_m_k": {"100 K": 0.392, "150 K": 0.51, "200 K": 0.602, "250 K": 0.67, "300 K": 0.72, "400 K": 0.782, "500 K": 0.817, "600 K": 0.838}}, "dielectric_response": {"method": "Perturbation theory in r²SCAN+rVV10 by our DFT code, on a shifted 2×2×2 mesh, with the ions' part from the harmonic modes at Γ. One soft mode can dominate that part in a cell.", "known_error": "These weren't themselves checked against measurements. In 356 oxide cells both constants were a median 2% above those of a method in VASP, whose static constant erred by about 25% against measured oxides. That one was 1.6 to 1.8 times too high for five of nine films with much La or Zr, and only 0.4 to 0.6 of the four highest measured constants, those of Nb₂O₅, SrTa₂O₆, LaLuO₃ and a bismuth borate.", "electronic_dielectric_constant": 5.45, "static_dielectric_constant": 20.4, "mean_born_charges_e": {"Hf": 4.55, "Lu": 3.69, "N": -3.12, "O": -2.62, "Si": 3.19}}, "notes_on_the_results": {"remarks": ["1 of the 6 melts showed Bragg peaks at first, and ended amorphous only when cooled again, faster."]}, "run_times": ["r²SCAN+rVV10 relaxation, perturbation theory with a field and Allen–Feldman sums in our DFT code (100 atoms): 1,021 s on 16 vCPUs (AMD EPYC)."]}